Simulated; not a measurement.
{"formula": "SrZrF6", "space_group": "Cmme", "property": "point defect", "of": {"defect": "Ta on Zr's site"}, "method": {"name": "HSE06 supercell at one k-point, with the atoms held where r²SCAN left them after a search in PBEsol, and corrected for its size", "program": "VASP 6.6.1, with our DFT code for the band gap and the permittivities, and pydefect 0.10.1 for the correction"}, "notes": ["Charges from +1 to −1 were calculated, in a supercell of 96 atoms whose images lie 10.7 Å apart. There, at one mean-value k-point, away from Γ, VASP relaxed 13 defect structures with PBEsol, and then, with r²SCAN, the best at each charge that the defect held. A relaxation stops, often at its first step in the second functional, once it is predicted to gain under 4 meV more in the first or 8 meV in the second, and that gain is counted. One that runs out of steps may have up to 50 meV left. The size correction (after Kumagai and Oba) uses a static permittivity of 8.4 to 14.4 by axis.", "Where Ta has a partly filled d or f shell, its levels are less sure, since its structures and spins come from semilocal functionals, and a hybrid too can misplace such a shell.", "Each charge's spin was chosen at a k-point that splits degenerate levels, and in PBEsol unless another came close there, so a higher one may be the true one. Only the nearest neighbours are listed, so longer bonds may be left out.", "Spin–orbit coupling is left out, though it is strong in the 5d shell of Ta, so any level or spin that involves that shell is less sure.", "The remaining notes are on the crystal's structure and ground state.", "The gap of a halide in r²SCAN is typically 25 to 35% too narrow, by our tests."], "caution": "Some of these results are doubtful; see the notes after them.", "values": {"host_band_gap_eV": 8.72, "stable_charges": [1, 0, -1], "transition_levels": [{"charges": "+1/0", "above_valence_band_eV": 6.59, "below_conduction_band_eV": 2.13}, {"charges": "0/-1", "above_valence_band_eV": 8.02, "below_conduction_band_eV": 0.7}]}, "structure": {"cell": {"a": 7.55, "b": 10.946, "c": 5.332}, "sites": [["Sr", "4g", 0, 0.25, 0.4531], ["Zr", "4a", 0.25, 0, 0], ["F", "8m", 0, 0.0764, 0.1543], ["F", "16o", 0.1888, 0.1281, 0.7385]], "relaxed_in": "r²SCAN", "starting_structure": "a calculated one from the Materials Project"}, "ground_state": {"method": "r²SCAN", "program": "our DFT code", "energy_above_hull_meV_per_atom": 0, "magnetic_order": "none"}, "notes_on_the_results": {"notes": ["VASP then ran HSE06 on three of the defect's structures and on the perfect cell, with the atoms held. Those are the states that were stable in r²SCAN or might become so, with any other spin that lay lowest in PBEsol but that neither of the two could hold, and the hybrid hasn't tested any other charge. The valence-band top is the perfect cell's highest level, moved by r²SCAN's step from its k-point to the true top, and the gap of 8.7 eV is HSE06's by our DFT code.", "As the Fermi level rises through the gap, the defect's charge goes from +1 to 0, then −1. (+1/0) lies 6.59 eV above the valence-band top and 2.13 eV below the conduction-band bottom. (0/−1) lies 8.02 eV above the valence-band top and 0.70 eV below the conduction-band bottom.", "Counting from the valence-band top, the study from r²SCAN's energies, in the same gap, has (+1/0) at 6.69 eV; (0/−1) at 8.04 eV.", "At a charge of +1, it has 8 F at 1.94 to 2.11 Å, where Zr had 8 F at 2.03 to 2.22 Å. At a charge of 0, with one unpaired electron and 92% of the atoms' spin on one Ta, it has 8 F at 2.03 to 2.15 Å, where Zr had 8 F at 2.03 to 2.22 Å. At a charge of −1, with two unpaired electrons and 93% of the atoms' spin on one Ta, it has 7 F at 2.07 to 2.18 Å, where Zr had 8 F at 2.03 to 2.22 Å (of which 1 F is now 2.85 Å away).", "In the study in r²SCAN, the last electron at a charge of −1 is bound hardly more deeply, if at all, than one that traps itself in the perfect crystal, which gains 1.41 eV with its self-interaction avoided. So it may belong or pass to the host, and that charge may not be stable. HSE06 often makes so wide a gap too narrow, by a few tenths of an eV or, in the widest, by over 2 eV, so levels may lie further from one edge or both than is given, and one just inside the true gap may be missed."], "on_the_method": {"known_error": "Twenty donors' levels were 0.13 eV from measured ones on average, but the eight deeper than 0.1 eV were 0.3 off and the worst 1.2."}}, "run_times": {"this_property": ["Our DFT code, r²SCAN single point (16 atoms, 54 k-points): 13 s on 4 vCPUs (Intel Xeon).", "Our DFT code, HSE06 single point with band energies (16 atoms, 36 k-points, bands at 1 k-point): 53 s on 16 vCPUs (Intel Xeon).", "Our DFT code, r²SCAN single point with band energies (16 atoms, 90 k-points, bands at 4 k-points): 15 s on 4 vCPUs (Intel Xeon).", "Our DFT code, r²SCAN DFPT Γ-point phonons, permittivity and Born charges with their ground state (16 atoms, 54 k-points, further k-points of its own for the field's response): 24 s on 16 vCPUs (AMD EPYC).", "pydefect, finite-size charge corrections, 14 runs: 2 to 3 s each on 4 vCPUs, summing to 34 s.", "Its runs, timed or not, include those on the perfect crystal, and the semilocal search for the defect's structures."]}}